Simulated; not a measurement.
{"property": "XPS core-level shifts at a defect", "host": "wurtzite AlN", "formula": "AlN", "space_group": "P6_3mc", "defect": "Ge on a site of Al next to a vacancy of Al", "symbol": "Ge_Al–v_Al(-2)", "charge": -2, "series": ["Core-level shifts of Ge in wurtzite AlN", "Core-level shifts of the host's atoms around a guest on a site of Al next to a vacancy of Al in wurtzite AlN"], "method": "Every value is calculated by DFT, and not measured, in the plane-wave PAW program VASP 6.6.1. The cell has 160 sites, on a lattice from r²SCAN in our DFT code, with one mean-value k-point, a cutoff of 410 eV, a finer grid for the density than usual and the PAW files Al_GW, Ge_d_GW and N. The start is the lowest state of this charge in an earlier search of many sites, shapes and spins, in r²SCAN and HSE06. Its relaxation is in the meta-GGA r²SCAN, as a closed shell. That state's bonds, charges and core levels are used to choose at most three atoms, within 5.5 Å of the defect. On that structure, r²SCAN, the screened hybrid HSE06 and the GGA PBEsol give each one's binding energy as the difference of two total energies (ΔSCF), without and with a whole core hole. Its electron leaves the cell, the valence electrons relax, and the atoms and the other core electrons are held. The hole has no spin, and there is no spin–orbit coupling. Such an energy holds a constant of the PAW file, so only its shift is given, from a reference in the same supercell. Our own code aligns each cell with the perfect one by its far atoms' core levels, and takes out the potential of a charged defect's images, as Kumagai and Oba's point charges (Phys. Rev. B 89, 195205) in the crystal's calculated static permittivity. Bader charges are from critic2, with the smooth valence density summed in the whole density's basins, so they can differ from all-electron ones. The warm-ups start from neutral atoms' density, which in a charged cell draws a harmless warning from VASP's mixer (BRMIX).", "definitions": "A positive shift is to a higher binding energy. It's that between two peaks of one sample, with one Fermi level, in the limit of few defects. A defect that moves the Fermi level also moves all the peaks together, which isn't counted. A charged defect's own potential is counted, with no screening by free carriers or by a nearby defect of the other sign. The initial-state part is from the Kohn–Sham core level in the ground state, and the screening part is the rest, which is negative where the electrons screen the hole better than at the reference. The final state is the one that an SCF with a closed shell reached, and there are no satellites, widths or intensities. Few atoms lie beside a dilute defect, so a shift doesn't show that its peak could be seen. A small v is a vacancy.", "lab_check": "This method missed its lab check, whose mark was a mean miss of 25%. On 36 shifts of a host's atom with one or two known bonds changed, r²SCAN's mean miss was 0.63 eV, or 56% of the measured shifts' mean size (59% in HSE06 and 52% in PBEsol). Of the 34 that were measured at 0.3 eV or more, it gave 33 the right sign and 1 almost no shift, but it gave the smaller shift of Si–H in silicon the wrong sign. All are lines of O, C, Si, Ge or As, so no metal's line was checked, and none was measured at a lone defect in a bulk crystal. They are of the same bond at a surface, at an interface or in a film, where its strain, screening and charge differ. Our shift was too large in 13 of the 14 where our defect was charged (mostly O–H), and too small in 15 of the 22 where it was neutral. On 6 shifts between two forms of a guest, mostly in heavily doped or implanted samples, r²SCAN's mean miss was 2.55 eV (89%), with every sign right. Most of that miss is from two shifts in SiO₂ between forms of opposite charge, which it made about 2.5 times too large.", "known_error": "In our tests in r²SCAN, a cell about twice as large moved 35 shifts at 16 charged defects by a mean 0.02 eV (1.5% of their mean size) and at most 0.08, and 12 shifts at 6 neutral ones by a mean 0.04 eV (6%) and at most 0.15, at a deep defect in silicon. A cutoff of 600 eV with harder PAW files for the light elements moved 20 shifts by a mean 0.01 eV (0.7%). Like atoms' core levels in the perfect cells differ by up to 0.04 eV, and mostly by under 0.01, so a shift of under 0.1 eV means little. Searching 61 defects again, with three times the random moves, found a lower state at 7 of their 183 stable charges (4%).", "lines": [{"line": "Ge 2p", "atom": "Ge1", "which": "the defect's own Ge", "neighbours_in_r²SCAN": "4 N at 1.79 to 1.92 Å", "Bader_charge_in_r²SCAN_e": 2.02, "against": "the line of Ge_Al(+1) in the same crystal", "shift_eV": {"r²SCAN": -1.72, "HSE06": -1.72, "PBEsol": -1.67}, "agreement_between_methods": "The three methods agree on the sign. They span 0.05 eV, or 3% of their mean size.", "parts_in_r²SCAN_eV": {"initial_state": -1.72, "screening": 0.0}, "alignment_and_images_included_in_r²SCAN_eV": -1.3, "reference_sites_in_r²SCAN": [{"neighbours": "4 N at 1.87 to 1.88 Å", "Bader_charge_e": 2.03}]}, {"line": "N 1s", "atom": "N2", "which": "the N whose bonds the defect changes most, or one of several such, which is on or near a site of its own, 1.8 Å from the nearest part of the defect", "neighbours_in_r²SCAN": "1 Ge at 1.79 Å and 2 Al at 1.82 Å", "Bader_charge_in_r²SCAN_e": -2.02, "against": "the line of N in the perfect crystal", "shift_eV": {"r²SCAN": -1.55, "HSE06": -1.57, "PBEsol": -1.49}, "agreement_between_methods": "The three methods agree on the sign. They span 0.08 eV, or 5% of their mean size.", "parts_in_r²SCAN_eV": {"initial_state": -1.39, "screening": -0.16}, "alignment_and_images_included_in_r²SCAN_eV": -0.9, "reference_sites_in_r²SCAN": [{"neighbours": "4 Al at 1.89 to 1.90 Å", "Bader_charge_e": -2.41}]}, {"line": "N 1s", "atom": "N6", "which": "of the N at and around the defect, the one with the largest initial-state shift, which is on or near a site of its own, 2.1 Å from the nearest part of the defect", "neighbours_in_r²SCAN": "3 Al at 1.79 Å", "Bader_charge_in_r²SCAN_e": -2.34, "against": "the line of N in the perfect crystal", "shift_eV": {"r²SCAN": -2.61, "HSE06": -2.64, "PBEsol": -2.51}, "agreement_between_methods": "The three methods agree on the sign. They span 0.13 eV, or 5% of their mean size.", "parts_in_r²SCAN_eV": {"initial_state": -2.53, "screening": -0.08}, "alignment_and_images_included_in_r²SCAN_eV": -0.87, "reference_sites_in_r²SCAN": [{"neighbours": "4 Al at 1.89 to 1.90 Å", "Bader_charge_e": -2.41}]}], "structure_in_r²SCAN": {"shape": "One Ge lies on a 4-fold site of Al, with 4 N at 1.79 to 1.92 Å. A 4-fold site of Al is empty, 3.00 Å from the Ge.", "largest_force_eV_per_Å": 0.03, "nearest_and_most_shifted_atoms": {"columns": "atom, x, y and z (Å from the defect's middle), Bader charge (e), and initial-state shift (eV; Al 2p, Ge 2p and N 1s) from its own site in the perfect crystal, or for one of the defect's own atoms from its reference", "rows": ["Ge1 -0.771 0.446 -1.206 +2.02 -1.72", "N2 -0.956 0.556 0.567 -2.02 -1.39", "N3 0.758 -0.438 -1.876 -2.14 -0.08", "N4 -0.772 2.234 -1.891 -2.18 +0.02", "N5 -2.322 -0.449 -1.892 -2.18 +0.03", "N6 2.491 0.554 0.576 -2.34 -2.53", "N7 0.768 -2.442 0.573 -2.34 -2.52", "N8 0.769 -0.447 3.547 -2.36 -2.21", "Al9 -2.324 -0.449 1.217 +2.41 -1.07", "Al10 2.339 0.459 -1.204 +2.41 -1.18", "Al11 0.772 -2.256 -1.206 +2.41 -1.18", "Al12 -0.776 2.244 1.216 +2.41 -1.05", "Al13 2.320 0.449 3.687 +2.42 -1.21", "Al14 0.770 -2.238 3.690 +2.42 -1.19", "Al15 3.843 -0.432 1.206 +2.41 -1.36", "Al16 -0.776 0.448 3.710 +2.41 -1.22", "Al17 2.297 -3.117 1.206 +2.41 -1.35", "Al18 2.330 2.216 1.208 +2.41 -1.36", "Al19 -0.753 -3.127 1.209 +2.41 -1.36"]}, "references": {"Ge_Al(+1)": "One Ge lies on a 4-fold site of Al, with 4 N at 1.87 to 1.88 Å."}, "primitive_cell_Å": ["3.1071 0.0000 0.0000", "-1.5536 2.6908 0.0000", "0.0000 0.0000 4.9789"], "supercell_matrix": [[-4, 0, 0], [1, -2, 2], [2, 5, 0]], "nearest_image_Å": 12.4}, "run_times": ["r²SCAN relaxation in VASP, with core levels and a triplet's single point, 2 runs (159 to 160 atoms): 377 to 746 s each on 16 vCPUs (AMD EPYC).", "r²SCAN relaxation of the perfect cell in VASP, with core levels (160 atoms): 212 s on 16 vCPUs (AMD EPYC).", "r²SCAN single point in VASP, and its Bader charges in critic2, 3 runs (159 to 160 atoms): 374 to 461 s each on 16 vCPUs (AMD EPYC, Intel Xeon).", "r²SCAN single points without a core hole and with each, in VASP, from a semilocal warm-up, 3 runs (159 to 160 atoms): 349 to 1,191 s each on 16 vCPUs (AMD EPYC, Intel Xeon).", "HSE06 single point without a core hole, in VASP, from a semilocal warm-up, 3 runs (159 to 160 atoms): 705 to 905 s each on 16 vCPUs (AMD EPYC).", "HSE06 single point with a core hole, in VASP, from a semilocal warm-up, 5 runs (159 to 160 atoms): 332 to 755 s each on 16 vCPUs (AMD EPYC, Intel Xeon).", "PBEsol single points without a core hole and with each, in VASP, from a semilocal warm-up, 3 runs (159 to 160 atoms): 110 to 246 s each on 16 vCPUs (AMD EPYC).", "PBEsol single point without a core hole, in VASP, from a semilocal warm-up (160 atoms): 184 s on 16 vCPUs (AMD EPYC)."]}